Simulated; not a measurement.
{"material": "amorphous Zr₄₉Sc₃₂Hf₁₉ oxynitride with 9% N", "family": "amorphous high-κ oxides", "design": {"base": "Zr", "second": "Sc", "second_percent": 32, "third": "Hf", "third_percent": 19, "fourth": null, "fourth_percent": 0, "nitrogen": 9}, "nominal_atomic_percent": {"Hf": 6.88, "N": 5.74, "O": 58.04, "Sc": 11.59, "Zr": 17.75}, "method": "One cell of this glass, which learned potentials quenched from the melt and DFT then relaxed. One cell's values scatter about the glass's. Springs kept the hot anions from pairing. So fast a quench leaves more disorder than a real glass has, and the composition may really crystallise or unmix. VASP then calculated the cells in r²SCAN+rVV10 at one k-point, without spin. A cell counts as relaxed if no force is over 0.15 eV/Å. A learned potential proposes how the ions follow a strain or a field, and directions in which it slides are pinned. That can leave one cell's modulus a fifth too high. The moduli are Voigt's averages, an upper bound. Neighbours are counted within 1.32 times the cation's usual distance to its three nearest anions, and their means are over the cations. The mean bond length averages each kind of bond's median. The formation energy is from the elements' crystals and molecules, whose runs had their own cutoff and k-meshes, with no correction. The electrons' responses are plain r²SCAN's. The spectrum is of independent electrons on a finer mesh, with the empty bands raised by HSE06's shift. Tauc's line is fitted where α is 30,000 to 200,000 per cm, and no gap is given where it ends well below the cells' lowest transitions. The index is at 633 nm, from ε∞ in a finite field, with that spectrum's dispersion.", "check_against_measurements": {"summary": "Against measurements on dense films and bulk glasses of oxides and oxynitrides, this method's mean error, and its root-mean-square error in a change, were: density 1% low and 5% (45 cases); Young's modulus 18% low and 21% (29 cases); index 1% high and 3% (34 cases); dielectric constant κ 3% low and 37% (76 cases); Tauc gap 13% low and 23% (31 cases, and 1 with no value). Over amorphous materials of all sorts, they were 1% high and 2% for 50 bond lengths, and 1% high and 13% for 53 coordination numbers. No formation energy or thermal conductivity was compared.", "properties": {"density": {"bar": "met", "least_change_taken_as_resolved": "12%"}, "Young's modulus": {"bar": "missed, with an error in a change of 21% (23% among films), against a bar of 11% and 64% for predicting no change", "least_change_taken_as_resolved": "26%"}, "refractive index": {"bar": "missed, with an error in a change of 4.1% among films, against a bar of 3.5% and 19% for predicting no change", "least_change_taken_as_resolved": "7%"}, "dielectric constant κ": {"bar": "missed, with an error in a change of 37% (45% among films), against a bar of 15% and 90% for predicting no change", "least_change_taken_as_resolved": "57%"}, "Tauc gap": {"bar": "missed, with an error in a change of 23%, against a bar of 9% and 39% for predicting no change", "least_change_taken_as_resolved": "26%"}, "mean bond length": {"bar": "missed, with an error in a change of 2.7% among films, against a bar of 2% and 22% for predicting no change", "least_change_taken_as_resolved": "4%"}, "mean coordination number": {"bar": "missed, with an error in a change of 13% (15% among films), against a bar of 10% and 69% for predicting no change", "least_change_taken_as_resolved": "17%"}}}, "known_limit": "In the comparison with measurements, five of nine films with much La or Zr had a calculated κ of 1.6 to 1.8 times the measured one, though two of LaLuO₃ had a third too little. So a rise in κ that comes from adding either may not be real.", "atoms_in_the_cell": {"Hf": 7, "N": 6, "O": 59, "Sc": 12, "Zr": 18}, "density_g_per_cm3": 5.987, "youngs_modulus_gpa": 188.257, "mean_coordination": 6.459, "mean_bond_length_angstrom": 2.143, "formation_energy_ev_per_atom": -3.543, "static_dielectric_constant": 21.37, "refractive_index": 2.243, "tauc_gap_ev": 3.982, "bulk_modulus_gpa": 161.756, "shear_modulus_gpa": 72.073, "electronic_dielectric_constant": 4.826, "hse06_gap_between_levels_at_gamma_ev": 4.231, "failures": [], "structure_from_the_learned_potential": {"cubic_cell_side_angstrom": 10.737, "positions_angstrom": {"Hf": [[1.646, 2.529, 1.327], [1.643, 6.348, 6.309], [4.439, 7.456, 4.975], [0.844, 8.712, 3.994], [7.487, 1.453, 0.77], [6.295, 2.068, 7.869], [1.373, 5.68, 2.689]], "N": [[10.627, 6.91, 3.456], [1.086, 0.813, 0.233], [7.713, 5.744, 6.616], [2.678, 2.269, 5.623], [10.579, 5.228, 6.4], [6.438, 2.299, 9.935]], "O": [[0.612, 10.339, 5.251], [7.52, 8.668, 8.269], [0.367, 8.828, 0.719], [4.122, 10.328, 1.202], [5.218, 10.466, 8.399], [1.978, 7.666, 7.856], [4.731, 4.742, 9.634], [8.578, 0.876, 2.487], [3.081, 10.455, 9.565], [4.288, 2.232, 8.507], [3.941, 6.127, 6.437], [9.202, 0.667, 10.497], [5.107, 3.141, 4.193], [2.796, 4.478, 1.612], [0.109, 7.897, 5.943], [8.344, 3.331, 1.413], [0.288, 1.519, 2.609], [5.03, 8.714, 6.365], [1.761, 2.108, 8.177], [0.953, 3.485, 10.311], [9.88, 9.375, 2.947], [2.68, 7.029, 2.029], [5.413, 5.636, 4.444], [3.517, 2.416, 0.237], [2.678, 9.968, 7.006], [0.273, 6.246, 0.887], [5.919, 1.878, 1.998], [5.406, 3.905, 6.821], [5.165, 7.781, 3.164], [7.787, 3.059, 6.946], [2.383, 4.514, 7.319], [5.214, 7.416, 8.853], [2.908, 8.077, 10.326], [8.231, 6.009, 0.971], [2.132, 5.003, 4.606], [1.812, 10.038, 2.813], [6.178, 10.27, 3.47], [10.079, 5.807, 9.305], [5.666, 7.371, 0.71], [7.234, 5.48, 9.204], [7.909, 8.466, 5.445], [7.839, 2.767, 4.375], [2.374, 5.654, 9.868], [7.83, 0.319, 5.324], [5.418, 1.036, 6.193], [7.743, 0.546, 7.881], [8.559, 8.573, 10.735], [0.119, 3.981, 2.159], [10.528, 2.306, 4.964], [8.011, 5.55, 3.873], [2.47, 7.745, 4.87], [10.158, 2.84, 7.575], [5.473, 4.904, 1.537], [10.503, 8.634, 8.769], [9.148, 3.344, 9.687], [10.299, 0.264, 7.865], [7.661, 8.112, 2.502], [6.507, 10.478, 0.273], [2.853, 2.051, 2.853]], "Sc": [[6.256, 1.385, 4.156], [5.707, 9.267, 1.812], [0.892, 7.142, 9.784], [10.297, 0.004, 1.454], [1.589, 1.076, 4.112], [5.609, 5.702, 7.894], [9.068, 1.478, 6.418], [9.136, 6.697, 5.315], [7.068, 7.405, 9.967], [8.07, 9.662, 3.835], [6.517, 4.246, 10.604], [4.426, 3.174, 2.212]], "Zr": [[10.727, 1.844, 9.389], [9.069, 4.724, 7.875], [6.975, 4.418, 5.298], [3.41, 1.083, 7.116], [3.81, 8.809, 8.473], [3.763, 6.258, 0.508], [0.923, 3.335, 6.392], [9.752, 4.665, 0.344], [9.399, 2.695, 3.126], [6.563, 6.35, 2.614], [9.587, 7.637, 1.681], [6.741, 9.765, 6.699], [2.863, 3.74, 9.283], [2.25, 9.771, 0.68], [4.734, 0.783, 10.302], [0.737, 9.402, 7.14], [3.841, 4.099, 5.453], [8.9, 9.795, 9.166]]}}, "structure_relaxed_by_dft": {"cubic_cell_side_angstrom": 10.734, "positions_angstrom": {"Hf": [[1.65, 2.544, 1.335], [1.653, 6.35, 6.311], [4.441, 7.452, 4.964], [0.84, 8.71, 3.996], [7.493, 1.444, 0.77], [6.294, 2.078, 7.86], [1.379, 5.678, 2.687]], "N": [[10.621, 6.902, 3.456], [1.088, 0.822, 0.235], [7.703, 5.745, 6.602], [2.672, 2.257, 5.625], [10.581, 5.241, 6.408], [6.427, 2.301, 9.938]], "O": [[0.609, 10.342, 5.25], [7.522, 8.661, 8.269], [0.372, 8.813, 0.719], [4.123, 10.325, 1.197], [5.224, 10.452, 8.412], [1.976, 7.664, 7.856], [4.732, 4.751, 9.632], [8.573, 0.864, 2.495], [3.061, 10.468, 9.549], [4.292, 2.233, 8.506], [3.943, 6.127, 6.431], [9.213, 0.67, 10.502], [5.102, 3.138, 4.195], [2.793, 4.472, 1.603], [0.116, 7.894, 5.932], [8.361, 3.314, 1.4], [0.285, 1.536, 2.599], [5.026, 8.705, 6.363], [1.758, 2.118, 8.182], [0.935, 3.486, 10.318], [9.883, 9.365, 2.947], [2.695, 7.03, 2.026], [5.408, 5.637, 4.436], [3.515, 2.421, 0.231], [2.68, 9.96, 6.999], [0.283, 6.24, 0.892], [5.919, 1.867, 2.002], [5.404, 3.909, 6.822], [5.178, 7.789, 3.167], [7.783, 3.059, 6.924], [2.392, 4.519, 7.313], [5.216, 7.415, 8.854], [2.91, 8.076, 10.318], [8.215, 5.995, 0.965], [2.12, 4.999, 4.608], [1.789, 10.047, 2.794], [6.171, 10.262, 3.473], [10.065, 5.816, 9.315], [5.677, 7.369, 0.71], [7.234, 5.473, 9.182], [7.913, 8.463, 5.448], [7.822, 2.748, 4.369], [2.367, 5.648, 9.86], [7.831, 0.312, 5.324], [5.428, 1.031, 6.207], [7.744, 0.552, 7.881], [8.559, 8.569, 0.002], [0.123, 3.993, 2.176], [10.524, 2.305, 4.966], [8.02, 5.523, 3.861], [2.471, 7.732, 4.85], [10.141, 2.841, 7.566], [5.477, 4.894, 1.538], [10.497, 8.632, 8.768], [9.127, 3.346, 9.678], [10.294, 0.267, 7.864], [7.661, 8.108, 2.512], [6.518, 10.468, 0.274], [2.854, 2.06, 2.859]], "Sc": [[6.24, 1.377, 4.161], [5.706, 9.266, 1.807], [0.876, 7.143, 9.786], [10.308, 0.0, 1.471], [1.575, 1.086, 4.112], [5.605, 5.707, 7.883], [9.068, 1.47, 6.418], [9.132, 6.696, 5.313], [7.079, 7.401, 9.962], [8.073, 9.666, 3.834], [6.529, 4.248, 10.6], [4.434, 3.167, 2.206]], "Zr": [[10.721, 1.847, 9.383], [9.056, 4.721, 7.879], [6.967, 4.405, 5.279], [3.396, 1.08, 7.129], [3.803, 8.809, 8.475], [3.769, 6.256, 0.492], [0.917, 3.344, 6.397], [9.765, 4.655, 0.347], [9.39, 2.704, 3.125], [6.558, 6.343, 2.611], [9.578, 7.627, 1.682], [6.735, 9.757, 6.703], [2.868, 3.739, 9.279], [2.249, 9.77, 0.677], [4.736, 0.784, 10.294], [0.736, 9.398, 7.137], [3.831, 4.098, 5.46], [8.892, 9.802, 9.165]]}}, "run_times": ["melt and quench on the learned potential PET-MAD-S 1.6 (with VASP's single points, to correct its pressure), 6 runs (100 to 102 atoms): 6,323 to 13,304 s each on 4 vCPUs (AMD EPYC).", "r²SCAN+rVV10 relaxation in VASP, 6 runs (100 to 102 atoms): 219 to 1,460 s each on 16 vCPUs (AMD EPYC).", "r²SCAN response to a field in VASP, 4 runs (100 to 102 atoms): 2,042 to 2,421 s each on 16 vCPUs (AMD EPYC).", "r²SCAN+rVV10 force constants in VASP, 4 runs (100 to 102 atoms): 340 to 833 s each on 16 vCPUs (AMD EPYC, Intel Xeon).", "r²SCAN+rVV10 elastic constants in VASP, 6 runs (100 to 102 atoms): 847 to 1,505 s each on 16 vCPUs (AMD EPYC, Intel Xeon).", "HSE06 levels in VASP, 4 runs (100 to 102 atoms): 127 to 311 s each on 16 vCPUs (AMD EPYC, Intel Xeon).", "r²SCAN optical spectrum in VASP, 4 runs (100 to 102 atoms): 420 to 860 s each on 16 vCPUs (AMD EPYC, Intel Xeon)."]}